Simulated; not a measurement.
{"formula": "C10H6O2N2F6", "space_group": "P-1", "property": "relaxed structure and formation energy", "method": {"name": "r²SCAN+rVV10", "program": "dft", "known_error": "On molecular and organic crystals with hydrogen in our tests, none with a Hubbard U, it put 14 formation energies 0.1 eV per atom below their measured enthalpies, and made volumes 5% too small, on average. Its competing phases and elements may have used any of our builds. Put on one zero, their energies agreed within 0.13 meV per atom in nine of ten, but about one magnetic run in fifty ended in another state."}, "notes": ["The hull is built from a list of measured and predicted phases of these elements, in the same method. Most of those were relaxed by a learned potential and then loosely by DFT, which in a few left the potential's cell as it was.", "The formation energy leaves out zero-point energy, which matters with so much hydrogen, and in our tests those of compounds rich in N–H bonds lay 0.06 to 0.19 eV per atom below their measured enthalpies.", "The cohesive energy is relative to free atoms, and not to free molecules.", "An organic compound can lie far above the hull and still keep, since its bonds change only over high barriers.", "A label such as C1 counts that element's sites, in the structure's order.", "The formation energy is relative to graphite, H₂ molecules, O₂ molecules, N₂ molecules and F₂ molecules.", "Our list of phases has no other structure of this formula, so none was compared.", "In a crystal of molecules, the gap in r²SCAN+rVV10 was typically 35 to 45% narrower than by G₀W₀ in our tests."], "values": {"formation_energy_eV_per_atom": -0.741, "energy_above_hull_meV_per_atom": 213, "cohesive_energy_eV_per_atom": 5.04, "band_gap_eV": 3.25, "gap_is_direct": false, "least_direct_gap_eV": 3.39, "density_g_per_cm3": 2.0, "volume_Å3_per_atom": 9.56, "magnetic_order": "none", "dimensions_of_bonding": 0, "is_polar": false, "nearest_neighbours_Å": {"H–N": 1.02, "C–H": 1.08, "C–O": 1.22, "C–F": 1.34, "C–C": 1.38}, "neighbours": {"C1": "2 C at 1.39 Å and 1 N at 1.41 Å", "C2 and C4": "1 H at 1.08 Å and 2 C at 1.38 to 1.39 Å (C–C–C 120 to 121°)", "C3": "3 F at 1.34 Å and 1 C at 1.54 Å", "C5": "1 O at 1.22 Å, 1 N at 1.34 Å (O–C–N 127°) and 1 C at 1.54 Å", "H1": "1 N at 1.02 Å, facing 1 O at 1.95 Å (N–H···O 152°)", "H2 and H3": "1 C at 1.08 Å", "O": "1 C at 1.22 Å", "N": "1 H at 1.02 Å and 2 C at 1.34 and 1.41 Å (C–N–C 126°)", "F1, F2 and F3": "1 C at 1.34 Å"}, "lowest_mixture_of_other_formulas": [{"formula": "NH4(HF)3F", "space_group": "R3c", "share_of_atoms": 0.396, "formation_energy_eV_per_atom": -1.365, "structure_is_from": "the Materials Project"}, {"formula": "C", "share_of_atoms": 0.321}, {"formula": "CF4", "space_group": "C2/c", "share_of_atoms": 0.124, "formation_energy_eV_per_atom": -2.036, "structure_is_from": "the Materials Project"}, {"formula": "CO2", "space_group": "Pa-3", "share_of_atoms": 0.115, "formation_energy_eV_per_atom": -1.384, "structure_is_from": "the Materials Project"}, {"formula": "N2", "space_group": "P4_2/mnm", "share_of_atoms": 0.044, "formation_energy_eV_per_atom": -0.047, "structure_is_from": "the Materials Project"}], "energy_above_that_mixture_meV_per_atom": 213}, "measured": ["Measured at 294 K: a = 5.090 Å, b = 5.416 Å, c = 10.141 Å, α = 97.96°, β = 90.40° and γ = 92.27° (Acta Crystallographica E, 2007; COD 2216243). The relaxed volume is 10.1% smaller. In the measured cell, the relaxed fractional coordinates put every atom within 0.28 Å of its measured place.", "Measured: volume 10.64 Å³/atom (294 K, diffraction)."], "structure": {"cell": {"a": 5.079, "b": 5.027, "c": 9.766, "alpha": 93.91, "beta": 91.66, "gamma": 90.99}, "sites": [["C", "2i", 0.0192, 0.2027, 0.1047], ["C", "2i", 0.1894, 0.982, 0.9005], ["C", "2i", 0.1875, 0.7522, 0.3802], ["C", "2i", 0.2091, 0.1838, 1.0043], ["C", "2i", 0.2401, 0.5403, 0.2627], ["H", "2i", 0.1535, 0.5408, 0.7512], ["H", "2i", 0.3362, 0.9691, 0.8223], ["H", "2i", 0.37, 0.3265, 1.0056], ["O", "2i", 0.4681, 0.508, 0.229], ["N", "2i", 0.0249, 0.4072, 0.2112], ["F", "2i", 0.0673, 0.184, 0.612], ["F", "2i", 0.264, 0.6618, 0.501], ["F", "2i", 0.3272, 0.9748, 0.3632]], "relaxed_in": "r²SCAN+rVV10", "before_relaxation": {"source": "a measured one from the Crystallography Open Database", "space_group": "P-1", "cell": {"a": 5.09, "b": 5.416, "c": 10.141, "alpha": 97.96, "beta": 90.4, "gamma": 92.27}, "sites": [["C", "2i", 0.0159, 0.1999, 0.1014], ["C", "2i", 0.1804, 0.9847, 0.8987], ["C", "2i", 0.1875, 0.7389, 0.3729], ["C", "2i", 0.1959, 0.1849, 0.9996], ["C", "2i", 0.235, 0.5283, 0.2588], ["H", "2i", 0.123, 0.553, 0.762], ["H", "2i", 0.3025, 0.9741, 0.8305], ["H", "2i", 0.3271, 0.3091, 0.9988], ["O", "2i", 0.4608, 0.4925, 0.226], ["N", "2i", 0.0199, 0.4037, 0.2068], ["F", "2i", 0.0639, 0.2213, 0.6059], ["F", "2i", 0.2916, 0.6896, 0.4845], ["F", "2i", 0.2988, 0.9501, 0.3471]]}}, "notes_on_the_results": {"notes": ["DFT reaches this structure both by itself and after a learned potential has taken the relaxation's first steps. No distortion of lower symmetry was looked for, except any that an order of spins or orbitals brings, so the crystal may be unstable against one.", "Its volume ends 10% smaller and its cell's b ends 7% shorter than in the measured structure from which it began. The calculation leaves out thermal and zero-point expansion.", "The strongest bonds, judged by their lengths, form separate C₁₀H₆O₂N₂F₆ groups, and the shortest contact between those is H–O at 1.95 Å. Between atoms other than H it is F–F at 2.83 Å.", "No moments survive from a start with parallel spins.", "The band gap is indirect, from the zone-boundary point k = (0, 0.5, −0.5) to Γ. The least direct gap lies at Γ. Here k is in the reciprocal axes of the conventional cell."]}, "run_times": {"relaxation_and_ground_state": ["The learned potential PET-MAD, first guess at the structure, which DFT may not use (26 atoms): 23 s on 4 vCPUs (AMD EPYC).", "r²SCAN+rVV10 single point, 2 runs (26 atoms, 40 k-points, spin-polarised): 8 to 9 s each on 16 vCPUs (AMD EPYC).", "r²SCAN+rVV10 relaxation, 5 runs (26 atoms): from 9 s (40 k-points, 2 steps) to 22 s (40 k-points, 13 steps) on 16 vCPUs (AMD EPYC), summing to 70 s.", "r²SCAN+rVV10 single point with band energies, 2 runs (26 atoms, 40 k-points): 9 s (bands at 44 k-points) and 10 s (bands at 142 k-points) on 16 vCPUs (AMD EPYC).", "Together these used 30 vCPU-minutes."]}}